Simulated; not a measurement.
{"formula": "YPt2B", "space_group": "P6_222", "property": "Seebeck coefficient against doping and temperature", "of": {"carriers": "electrons"}, "method": {"name": "Boltzmann equation at a constant relaxation time, on r²SCAN's bands with spin–orbit coupling", "program": "The DFT code and BoltzTraP2 26.3.1", "known_error": "In our tests on six undoped semimetals at 300 K, it had the wrong sign in four, and missed the measured coefficients by 9 to 177 μV/K. In later tests with the DFT code on ScAs and WSi₂, whose bands overlap by over 1 eV, it had the right signs, and missed their small coefficients by up to 7 μV/K. Our only test on a doped crystal whose bands overlap by over 0.1 eV in r²SCAN was Cu₃SbSe₄, which is really a semiconductor, and there it missed measured coefficients by up to 340 μV/K."}, "notes": ["BoltzTraP2 interpolated the bands from 503 k-points that symmetry leaves distinct, and misses further points near the edges by about 3 meV.", "Each mass is that of one parabolic band with as many electrons and the same conductivity or Seebeck coefficient. Those are of the electrons alone, and count the undoped crystal's own among them.", "The values without an axis are for grains of all orientations side by side.", "While one sign of carrier conducts, the coefficient depends on how the relaxation time changes with energy, and not on its length. The second set of values has scattering in proportion to the density of states, which in doped crystals missed measurements by more, nearly always falling short, and sometimes had the wrong sign. Among undoped semimetals it had the measured sign in CoSi, NbP, NbAs, TaAs and ScAs, but on r²SCAN's bands not in Fe₂VAl.", "Doping only moves the Fermi level in the static crystal's bands, which is crude at 10²¹ per cm³. Phonon drag and polarons are left out, and whether the crystal can be so doped or so heated isn't calculated."], "caution": "Some of these results are doubtful; see the notes after them.", "values": {"net_doping_per_cm3": [1e+18, 1e+19, 1e+20, 1e+21], "seebeck_coefficient_microvolt_per_K": {"300 K": [-9, -9, -11, -27], "600 K": [-18, -18, -22, -47], "900 K": [-30, -30, -34, -59]}, "seebeck_coefficient_with_scattering_by_density_of_states_microvolt_per_K": {"300 K": [-51, -52, -53, -36], "600 K": [-68, -68, -69, -50], "900 K": [-67, -67, -67, -52]}, "seebeck_coefficient_by_axis_microvolt_per_K": {"a": {"300 K": [-5, -6, -8, -31], "600 K": [-19, -19, -23, -55], "900 K": [-37, -37, -41, -69]}, "c": {"300 K": [-12, -12, -14, -22], "600 K": [-18, -18, -21, -38], "900 K": [-23, -23, -26, -48]}}, "conductivity_over_relaxation_time_1e18_per_ohm_m_s": {"300 K": [38, 38, 39, 52], "600 K": [43, 43, 44, 57], "900 K": [50, 50, 51, 63]}, "conductivity_over_relaxation_time_by_axis_1e18_per_ohm_m_s": {"a": {"300 K": [29, 29, 29, 39], "600 K": [33, 33, 33, 44], "900 K": [38, 39, 39, 50]}, "c": {"300 K": [57, 57, 58, 79], "600 K": [64, 64, 65, 83], "900 K": [73, 73, 74, 89]}}, "undoped_seebeck_coefficient_microvolt_per_K": {"300 K": -9, "600 K": -18, "900 K": -30}, "undoped_seebeck_coefficient_with_scattering_by_density_of_states_microvolt_per_K": {"300 K": -51, "600 K": -68, "900 K": -67}, "undoped_seebeck_coefficient_by_axis_microvolt_per_K": {"a": {"300 K": -5, "600 K": -19, "900 K": -37}, "c": {"300 K": -12, "600 K": -18, "900 K": -22}}, "undoped_conductivity_over_relaxation_time_1e18_per_ohm_m_s": {"300 K": 38, "600 K": 43, "900 K": 50}, "undoped_conductivity_over_relaxation_time_by_axis_1e18_per_ohm_m_s": {"a": {"300 K": 29, "600 K": 33, "900 K": 38}, "c": {"300 K": 57, "600 K": 64, "900 K": 73}}, "undoped_carriers_of_each_sign_per_cm3": {"300 K": 4.9e+20, "600 K": 5.9e+20, "900 K": 7.2e+20}, "fermi_level_above_the_conduction_band_bottom_eV": {"300 K": [0.21, 0.21, 0.22, 0.33], "600 K": [0.22, 0.22, 0.23, 0.33], "900 K": [0.23, 0.24, 0.24, 0.34]}, "conductivity_mass_in_electron_masses": {"300 K": [0.56, 0.56, 0.56, 0.58], "600 K": [0.57, 0.57, 0.57, 0.59], "900 K": [0.59, 0.59, 0.59, 0.62]}, "seebeck_mass_in_electron_masses": {"300 K": [1.1, 1.1, 1.1, 1.2], "600 K": [1.2, 1.2, 1.2, 1.2], "900 K": [1.2, 1.2, 1.2, 1.2]}, "highest_power_factor_over_relaxation_time_1e10_W_per_m_K2_s": {"300 K": 3.7, "600 K": 12, "900 K": 22}, "doping_at_that_power_factor_per_cm3": {"300 K": 1e+21, "600 K": 1e+21, "900 K": 1e+21}, "seebeck_coefficient_at_that_power_factor_microvolt_per_K": {"300 K": -27, "600 K": -47, "900 K": -59}, "overlap_of_these_bands_eV": 0.34}, "structure": {"cell": {"a": 5.322, "c": 7.963}, "sites": [["Y", "3c", 0.5, 0, 0], ["Pt", "6i", 0.1525, 0.305, 0], ["B", "3d", 0.5, 0, 0.5]], "relaxed_in": "r²SCAN", "starting_structure": "a calculated one from the Materials Project"}, "ground_state": {"method": "r²SCAN", "program": "dft", "energy_above_hull_meV_per_atom": 0, "magnetic_order": "none"}, "notes_on_the_results": {"notes": ["The undoped crystal's own electrons and holes change the coefficient by 10 μV/K or more up to 10²⁰ per cm³ at 300 K, up to 10²¹ at 600 K and up to 10²¹ at 900 K, and the second set's often at heavier doping and lower temperature too. Those values hang on the overlap, and on giving electrons and holes the same relaxation time. r²SCAN can close a real gap. HSE06 gives these bands no gap.", "The bands have an overlap of 0.34 eV, against an overlap of 0.33 eV without spin–orbit coupling. A narrow gap or an overlap can change much with the method, and these results with it.", "Within 0.3 eV of their bottom, the conduction bands have minima at a point near k = (0.12, 0.12, 0) (6 valleys, with one spin) and at a point near k = (0.01, 0, 0.15) (2 valleys, with one spin, 0.05 eV higher). Here k is in the reciprocal axes of the conventional cell. Valleys with a barrier of under 15 meV between them count as one. Where the coupling parts the spins, a valley that is named for a point may lie beside it.", "If the real crystal has a gap, even HSE06 may leave it too narrow or closed, since the structure was relaxed without one, which can move the bonds that set it.", "The undoped values hang on the overlap, and the coefficient above all on the assumption that electrons and holes have the same relaxation time.", "The highest power factor is sought among the dopings of 10¹⁷ to 10²¹ per cm³ that give the coefficient the carriers' own sign, and leave the Fermi level within 0.5 eV of the overlap. At 300, 600 and 900 K it is still rising at one of those limits. At 300, 600 and 900 K its coefficient is under 100 μV/K in size, so the carriers' own conduction of heat would leave a poor thermoelectric."]}, "run_times": {"this_property": ["r²SCAN+SOC single point with band energies, 4 runs (12 atoms, 384 k-points): from 38 s (bands at 24 k-points) to 1.7 min (bands at 243 k-points) on 16 vCPUs (AMD EPYC), summing to 4.8 min.", "BoltzTraP2, band interpolation and Boltzmann transport (12 atoms, 20 bands, 503 irreducible k-points): 28 s on 4 vCPUs (AMD EPYC).", "BoltzTraP2, band interpolation and search for valleys (12 atoms, 20 bands, 503 irreducible k-points): 22 s on 4 vCPUs (AMD EPYC).", "Together these used 81 vCPU-minutes."]}}